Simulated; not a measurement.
{"formula": "Zn2MnSbO6", "space_group": "P1", "property": "Bader charges", "method": {"name": "r²SCAN+U (U = 1.7 eV on Mn), with Bader's analysis of the density", "program": "our DFT code", "known_error": "In our tests on over 100 crystals, our DFT code's and VASP's mean charges of an element differed by 0.01 e in the median, and by about 0.3 e at most, in perchlorates, where our DFT code's match a calculation with all the electrons."}, "notes": ["A Bader charge is not an oxidation state: in a salt it's usually smaller, and in an alloy it also counts how the atoms share the space.", "Our own script averages the atoms' charges, and gives any maximum of the density on a bond between two like atoms of a non-metal or metalloid to those atoms.", "The values leave out spin–orbit coupling.", "The remaining notes are on the crystal's structure and ground state.", "In our tests on oxides, the gap in r²SCAN with a U missed measured ones by 0.5 eV on average, and was about as often too wide as too narrow.", "r²SCAN+U can choose the wrong magnetic order, or give one to a crystal that really has none."], "values": {"mean_charges_e": {"Zn": 1.36, "Mn": 1.88, "Sb": 3.05, "O": -1.28}, "mean_basin_volumes_Å3": {"Zn": 9.3, "Mn": 8.1, "Sb": 8.9, "O": 11.9}}, "structure": {"cell": {"a": 5.074, "b": 5.203, "c": 5.343, "alpha": 63.14, "beta": 89.91, "gamma": 62.11}, "sites": [["Zn", "1a", 0, 0, 0], ["Zn", "1a", 0.4829, 0.0186, 0.4925], ["Mn", "1a", 0.267, 0.4602, 0.8409], ["Sb", "1a", 0.7694, 0.4551, 0.3479], ["O", "1a", 0.046, 0.2935, 0.1195], ["O", "1a", 0.1568, 0.2933, 0.6281], ["O", "1a", 0.3894, 0.5625, 0.1153], ["O", "1a", 0.5261, 0.5789, 0.6158], ["O", "1a", 0.6765, 0.9191, 0.1515], ["O", "1a", 0.8644, 0.9902, 0.6202]], "relaxed_in": "r²SCAN+U (U = 1.7 eV on Mn)", "starting_structure": "a calculated one from the Alexandria database"}, "ground_state": {"method": "r²SCAN+U", "program": "our DFT code", "energy_above_hull_meV_per_atom": 41, "magnetic_order": "antiferromagnetic"}, "run_times": {"this_property": ["Our DFT code, r²SCAN+U single point with Bader charges (20 atoms, 192 k-points, spin-polarised): 63 s on 16 vCPUs (AMD EPYC)."]}}